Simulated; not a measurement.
{"formula": "C18H10O4", "space_group": "P-1", "property": "Bader charges", "method": {"name": "r²SCAN+rVV10, with Bader's analysis of the density", "program": "our DFT code", "known_error": "In our tests on over 100 crystals, our DFT code's and VASP's mean charges of an element differed by 0.01 e in the median, and by about 0.3 e at most, in perchlorates, where our DFT code's match a calculation with all the electrons."}, "notes": ["Sites are numbered by element in the order of the structure's list, and are given only where an element's atoms differ by 0.05 e or more.", "A Bader charge is not an oxidation state: in a salt it's usually smaller, and in an alloy it also counts how the atoms share the space.", "Our own script averages the atoms' charges, and gives any maximum of the density on a bond between two like atoms of a non-metal or metalloid to those atoms."], "caution": "The crystal's structure or ground state is in some doubt; see the notes after the results.", "values": {"mean_charges_e": {"C": 0.21, "H": 0.09, "O": -1.18}, "charges_of_unlike_sites_e": {"C1": 0.05, "C2": 0.42, "C3": -0.01, "C4": -0.01, "C5": 1.55, "C6": -0.02, "C7": -0.03, "C8": 0.0, "C9": -0.02, "H1": 0.12, "H2": 0.1, "H3": 0.07, "H4": 0.09, "H5": 0.07, "O1": -1.13, "O2": -1.23}, "mean_basin_volumes_Å3": {"C": 9.9, "H": 6.4, "O": 16.5}}, "structure": {"cell": {"a": 6.803, "b": 6.994, "c": 7.582, "alpha": 110.78, "beta": 94.21, "gamma": 110.38}, "sites": [["C", "2i", 0.0418, 0.0368, 0.1002], ["C", "2i", 0.129, 0.2542, 0.2263], ["C", "2i", 0.2086, 0.3564, 0.4332], ["C", "2i", 0.2311, 0.2694, 0.5691], ["C", "2i", 0.2328, 0.627, 0.3192], ["C", "2i", 0.2668, 0.586, 0.492], ["C", "2i", 0.3048, 0.4177, 0.7625], ["C", "2i", 0.3423, 0.7348, 0.685], ["C", "2i", 0.3573, 0.6469, 0.8209], ["H", "2i", 0.0415, 0.9156, 0.1582], ["H", "2i", 0.1962, 0.0935, 0.5252], ["H", "2i", 0.3212, 0.3555, 0.8724], ["H", "2i", 0.3889, 0.9121, 0.7257], ["H", "2i", 0.4077, 0.7547, 0.9741], ["O", "2i", 0.146, 0.4203, 0.1626], ["O", "2i", 0.2683, 0.7967, 0.2959]], "relaxed_in": "r²SCAN+rVV10", "starting_structure": "a measured one from the Crystallography Open Database"}, "ground_state": {"method": "r²SCAN+rVV10", "program": "our DFT code", "energy_above_hull_meV_per_atom": 237, "magnetic_order": "none"}, "notes_on_the_results": {"notes": ["The remaining notes are on the crystal's structure and ground state.", "Its volume ends 5% smaller than in the measured structure from which it began. The calculation leaves out thermal and zero-point expansion.", "In our tests on crystals of molecules, so narrow a gap in r²SCAN+rVV10 was typically 25 to 40% narrower than HSE06's, which may itself be too narrow."]}, "run_times": {"this_property": ["Our DFT code, r²SCAN+rVV10 single point with Bader charges (32 atoms, 150 k-points): 20 s on 16 vCPUs (AMD EPYC)."]}}